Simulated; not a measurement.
{"formula": "LuTa7O19", "space_group": "P-6c2", "property": "phonon spectrum", "method": {"name": "harmonic phonons by finite displacements in r²SCAN", "program": "The DFT code for the forces and phonopy 4.13 for the dynamical matrices, with our own scripts for the force constants, their interpolation and the sums", "known_error": "In our tests of r²SCAN on insulators without moments, the highest optical frequency at Γ, without any longitudinal shift, was typically 1.3% from the measured one (91 crystals) and the entropy at 298 K 1.2% (62), with nine in ten within about 6 and 4%, but one soft polar mode was 30% too low. Those tests had phonopy's usual interpolation, and not this one, which hasn't been tested against measurement. It's least sure for the softest sound waves, which it can make too stiff or too soft, and so for the displacements, above all in layers, chains or molecules."}, "notes": ["The force constants are from frozen waves at 4 distinct wavevectors, on a superlattice that is at least 12 Å across.", "The LO–TO splitting is from Born charges and ε∞ found by perturbation theory with r²SCAN.", "The sums over the modes are given whether or not the crystal survives to each temperature, and leave out anharmonicity and thermal expansion.", "An instability between the calculated wavevectors could be missed, as could a weak one to a uniform strain.", "The Debye temperature is that of a Debye spectrum with the same mean frequency, and can lie far from the usual one, which rests on the sound waves.", "The values leave out spin–orbit coupling.", "The remaining notes are on the crystal's structure and ground state.", "In a wide-gap oxide of Ti, V, Nb, Ta, Mo or W, the gap in r²SCAN is typically 0 to 15% below the measured edge of absorption, by our tests.", "With spin–orbit coupling a gap in r²SCAN is usually too narrow, so it needn't be nearer the real one than the gap without."], "caution": "The crystal's structure or ground state is in some doubt; see the notes after the results.", "values": {"has_imaginary_modes": false, "highest_frequency_cm-1": 991, "optical_frequencies_at_gamma_cm-1": [41, 41, 45, 47, 47, 52, 57, 57, 75, 75, 84, 84, 88, 88, 91, 124, 129, 129, 140, 140, 140, 152, 156, 159, 159, 159, 159, 161, 164, 164, 168, 171, 171, 171, 176, 176, 176, 176, 177, 185, 185, 185, 198, 198, 203, 205, 213, 216, 216, 216, 218, 218, 219, 232, 238, 240, 240, 244, 245, 259, 259, 269, 271, 271, 273, 278, 278, 294, 294, 297, 297, 302, 304, 314, 314, 314, 314, 315, 320, 325, 325, 328, 338, 338, 341, 341, 346, 350, 354, 354, 361, 361, 371, 372, 372, 385, 385, 395, 395, 407, 407, 408, 411, 417, 422, 432, 469, 472, 472, 474, 475, 481, 488, 497, 497, 504, 504, 511, 511, 529, 535, 535, 560, 560, 567, 570, 597, 597, 636, 636, 637, 638, 643, 644, 664, 664, 667, 667, 690, 690, 696, 696, 710, 710, 717, 717, 757, 849, 850, 891, 891, 893, 893, 927, 927, 929, 929, 936, 991], "frequencies_at_zone_boundary_cm-1": {"A": [24, 24, 24, 24, 45, 45, 56, 56, 56, 56, 59, 59, 77, 77, 77, 77, 106, 106, 106, 106, 145, 145, 153, 153, 153, 153, 156, 156, 161, 161, 161, 161, 168, 168, 173, 173, 173, 173, 180, 180, 181, 181, 181, 181, 200, 200, 203, 203, 203, 203, 209, 209, 219, 219, 233, 233, 233, 233, 236, 236, 244, 244, 264, 264, 264, 264, 284, 284, 286, 286, 286, 286, 306, 306, 306, 306, 312, 312, 321, 321, 321, 321, 323, 323, 339, 339, 339, 339, 348, 348, 357, 357, 357, 357, 379, 379, 379, 379, 384, 384, 402, 402, 402, 402, 409, 409, 426, 426, 465, 465, 475, 475, 484, 484, 484, 484, 485, 485, 508, 508, 508, 508, 543, 543, 543, 543, 569, 569, 620, 620, 620, 620, 637, 637, 643, 643, 666, 666, 666, 666, 693, 693, 693, 693, 714, 714, 714, 714, 757, 757, 850, 850, 892, 892, 892, 892, 928, 928, 928, 928, 991, 991], "M": [41, 50, 50, 55, 56, 60, 61, 62, 76, 76, 80, 80, 91, 92, 92, 92, 101, 115, 116, 117, 121, 122, 124, 126, 127, 133, 134, 143, 151, 152, 155, 159, 161, 162, 162, 165, 179, 180, 180, 187, 190, 192, 194, 202, 203, 206, 207, 210, 219, 220, 221, 226, 229, 231, 233, 233, 237, 237, 242, 249, 252, 252, 255, 258, 262, 263, 265, 274, 275, 275, 277, 280, 285, 288, 290, 297, 297, 298, 306, 311, 311, 312, 317, 318, 320, 323, 327, 330, 331, 341, 350, 357, 358, 361, 363, 371, 372, 384, 392, 392, 394, 402, 406, 409, 420, 421, 424, 445, 445, 457, 460, 468, 470, 485, 490, 491, 500, 526, 533, 536, 542, 554, 556, 563, 570, 584, 586, 592, 615, 616, 623, 624, 632, 643, 657, 662, 665, 666, 677, 679, 684, 688, 712, 717, 733, 734, 740, 741, 780, 787, 825, 827, 858, 864, 881, 882, 894, 901, 913, 916, 941, 948], "L": [46, 46, 52, 52, 58, 58, 72, 72, 76, 76, 81, 81, 90, 90, 93, 93, 100, 100, 108, 108, 123, 123, 126, 126, 132, 132, 147, 147, 149, 149, 157, 157, 160, 160, 165, 165, 174, 174, 185, 185, 191, 191, 199, 199, 203, 203, 212, 212, 222, 222, 225, 225, 230, 230, 232, 232, 236, 236, 245, 245, 250, 250, 257, 257, 267, 267, 270, 270, 274, 274, 278, 278, 288, 288, 293, 293, 297, 297, 310, 310, 312, 312, 317, 317, 320, 320, 325, 325, 336, 336, 355, 355, 362, 362, 368, 368, 374, 374, 395, 395, 400, 400, 407, 407, 414, 414, 438, 438, 452, 452, 461, 461, 485, 485, 489, 489, 508, 508, 538, 538, 543, 543, 564, 564, 566, 566, 601, 601, 614, 614, 624, 624, 638, 638, 659, 659, 665, 665, 680, 680, 684, 684, 714, 714, 733, 733, 741, 741, 783, 783, 826, 826, 860, 860, 882, 882, 897, 897, 915, 915, 945, 945]}, "dispersion_cm-1": {"(ζ, 0, 0)": {"ζ = 0": [0, 0, 0, 41, 41, 45, 47, 47, 51, 57, 57, 75, 75, 83, 84, 88, 88, 91, 124, 129, 129, 140, "…", 917, 927, 927, 929, 929, 936, 991], "ζ = 1/4*": [39, 45, 51, 52, 56, 59, 64, 65, 71, 72, 77, 80, 85, 85, 89, 89, "…", 909, 923, 925, 943, 960], "ζ = 1/2": [41, 50, 50, 55, 56, 60, 61, 62, 76, 76, 80, 80, 91, 92, 92, 92, "…", 901, 913, 916, 941, 948]}, "(ζ, ζ, 0)": {"ζ = 0": [0, 0, 0, 41, 41, 45, 47, 47, 51, 57, 57, 75, 75, 83, 84, 88, 88, 91, 124, 129, 129, 140, "…", 917, 927, 927, 929, 929, 936, 991], "ζ = 1/3*": [35, 45, 50, 51, 51, 54, 57, 59, 64, 66, 69, 71, 77, 82, 84, "…", 885, 920, 923, 931, 938], "ζ = 1/2": [41, 50, 50, 55, 56, 60, 61, 62, 76, 76, 80, 80, 91, 92, 92, 92, "…", 901, 913, 916, 941, 948]}, "(0, 0, ζ)": {"ζ = 0": [0, 0, 0, 41, 41, 45, 47, 47, 52, 57, 57, 75, 75, 83, 83, 88, 88, 91, 124, 129, 129, 140, 140, 152, 156, "…", 893, 893, 927, 927, 929, 929, 991, 991], "ζ = 1/4*": [12, 12, 27, 35, 35, 45, 52, 52, 52, 57, 57, 75, 75, 79, 80, 80, 95, 95, 120, 120, 132, 146, 146, 153, "…", 893, 893, 927, 927, 929, 929, 991, 991], "ζ = 1/2": [24, 24, 24, 24, 45, 45, 56, 56, 56, 56, 59, 59, 77, 77, 77, 77, 106, 106, 106, 106, 145, 145, 153, 153, 153, 153, 156, 156, 161, 161, 161, 161, 168, 168, 173, 173, 173, 173, 180, 180, 181, 181, 181, 181, 200, 200, "…", 757, 757, 849, 849, 892, 892, 892, 892, 928, 928, 928, 928, 991, 991]}}, "density_of_states": {"bin_width_cm-1": 50, "percent_of_modes": [2, 9, 7, 9, 11, 9, 9, 6, 4, 5, 4, 4, 4, 5, 3, 1, 1, 3, 3, 0]}, "mean_frequency_cm-1": 376, "mean_frequency_by_element_cm-1": {"Lu": 92, "Ta": 182, "O": 462}, "debye_temperature_of_the_mean_frequency_K": 721, "widest_gap_cm-1": 27, "branch_groups": [{"branches": 150, "range_cm-1": [0, 790], "kinetic_energy_percent": {"O": 68, "Ta": 28}}, {"branches": 2, "range_cm-1": [817, 850], "kinetic_energy_percent": {"O": 98}}, {"branches": 10, "range_cm-1": [858, 991], "kinetic_energy_percent": {"O": 98}}], "zero_point_energy_meV_per_atom": 69.9, "vibrational_free_energy_meV_per_atom": {"50 K": 70, "100 K": 68, "200 K": 58, "298 K": 41, "600 K": -46, "1000 K": -217}, "vibrational_entropy_J_per_K_mol_atoms": {"50 K": 1.7, "100 K": 5.4, "200 K": 13.3, "298 K": 20.0, "600 K": 34.7, "1000 K": 46.7}, "isochoric_heat_capacity_J_per_K_mol_atoms": {"50 K": 3.2, "100 K": 8.0, "200 K": 14.9, "298 K": 18.6, "600 K": 22.8, "1000 K": 24.1}, "isochoric_specific_heat_at_298_K_J_per_g_K": 0.288, "mean_on_site_force_constant_N_per_m": {"Lu": 126, "Ta": 498, "O": 249}, "rms_displacement_along_one_axis_at_298_K_Å": {"Lu": 0.095, "Ta": 0.061, "O": 0.083}, "rms_displacement_along_one_axis_at_0_K_Å": {"Lu": 0.036, "Ta": 0.027, "O": 0.056}, "rms_displacement_by_axis_at_298_K_Å": {"Lu": {"c": 0.124, "perpendicular to c": 0.076}, "Ta": {"c": 0.058, "perpendicular to c": 0.063}, "O": {"c": 0.085, "perpendicular to c": 0.082}}}, "structure": {"cell": {"a": 6.202, "c": 19.881}, "sites": [["Lu", "2a", 0, 0, 0], ["Ta", "2c", "1/3", "2/3", 0], ["Ta", "12l", 0.0268, 0.333, 0.1556], ["O", "4g", 0, 0, 0.1314], ["O", "4h", "1/3", "2/3", 0.1654], ["O", "6k", 0.0457, 0.2909, 0.25], ["O", "12l", 0.0963, 0.3742, 0.0554], ["O", "12l", 0.4206, 0.0869, 0.6531]], "relaxed_in": "r²SCAN", "starting_structure": "a calculated one from the Materials Project"}, "ground_state": {"method": "r²SCAN", "program": "dft", "energy_above_hull_meV_per_atom": 5, "magnetic_order": "none"}, "notes_on_the_results": {"notes": ["For the interpolation, each force constant, apart from the dipoles' part, which is summed by Ewald's method, is shared among its pair's periodic images, with weights that fall as the seventh power of their distance, and the shares are then adjusted to meet Born and Huang's conditions of rotational invariance and zero stress. That leaves the modes at the superlattice's own wavevectors as they were calculated.", "The optical frequencies at Γ are without the shift of the longitudinal modes, which takes none above the highest.", "The zone's boundary is listed only where a wave doubles the cell. The softest mode there has 75% of its kinetic energy on Ta and 16% on O, and moves the atoms mostly perpendicular to c.", "The dispersion's lines are in the reciprocal axes of the conventional cell, and run from Γ up to the wave that doubles the primitive cell. A point with * is interpolated, which is least sure for the lowest branches, and can make a real mode imaginary, or an imaginary one real. At ζ = 0 the longitudinal modes have their shift for that direction. Only the lowest and the highest modes are listed, and … stands for the rest.", "The remaining notes are on the crystal's structure and ground state.", "The ground state's band edges weren't searched for again with spin–orbit coupling, so its gap with that may be too wide."]}, "run_times": {"this_property": ["r²SCAN single point (54 atoms, 32 k-points): 49 s on 4 vCPUs (AMD EPYC).", "r²SCAN single point, 128 runs: from 26 s (54 atoms, 32 k-points) to 88 s (108 atoms, 16 k-points) on 16 vCPUs (AMD EPYC), summing to 2.1 h.", "r²SCAN DFPT permittivity and Born charges with their ground state (54 atoms, 32 k-points, further k-points of its own for the field's response): 4.3 min on 4 vCPUs (Intel Xeon Platinum 8488C).", "phonopy, phonon spectrum and thermal properties from given force constants (54 atoms): 13 s on 4 vCPUs (AMD EPYC).", "phonopy, phonon spectrum and thermal properties from given force constants (54 atoms): 3.2 min on 1 vCPU (Intel Xeon).", "phonopy, phonon density of states from given force constants (54 atoms): 39 s on 1 vCPU (Intel Xeon).", "phonopy, phonon dispersion from given force constants (54 atoms): 6 s on 1 vCPU (Intel Xeon).", "Together these used 34 vCPU-hours."]}}